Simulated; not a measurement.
{"formula": "Cu2GeS3", "space_group": "Cc", "property": "point defect", "of": {"defect": "Cu on Ge's site"}, "method": {"name": "r²SCAN supercell at one k-point, searched from several starting structures in PBEsol, corrected for its size, and set against HSE06's band edges", "program": "VASP 6.6.1, with our DFT code for the band edges and the permittivity, and pydefect 0.10.1 for the correction", "known_error": "This sort of defect wasn't checked systematically, but donors' levels deeper than 0.1 eV were 0.4 eV from measured ones on average, and anion vacancies' 0.6 eV; formation energies were 0.5 eV off for Schottky and Frenkel pairs, nearly all in halides, and a like calculation of neutral oxygen vacancies was 0.8 eV off."}, "notes": ["Charges from +1 to −3 were calculated, in a supercell of 48 atoms whose images lie 9.8 Å apart. There, at one mean-value k-point, away from Γ, VASP relaxed 14 defect structures with PBEsol, and then, with r²SCAN, the best at each charge that the defect held. A relaxation stops, often at its first step in the second functional, once it is predicted to gain under 4 meV more in the first or 8 meV in the second, and that gain is counted. One that runs out of steps may have up to 50 meV left. The size correction (after Kumagai and Oba) uses a static permittivity of 10.9 to 13.5 by axis, from our DFT code's perturbation theory with r²SCAN. That functional gives this crystal a direct gap of only 0.43 eV, so the permittivity is a rough one, from a coarse k-mesh that avoids the points of high symmetry.", "Where Cu has a partly filled d or f shell, its levels are less sure, since r²SCAN misplaces such a shell.", "The remaining notes are on the crystal's structure and ground state.", "r²SCAN puts Cu's and Ag's filled d levels too high, so such a compound's gap is typically 0.6 to 1.1 eV too narrow, and can close."], "caution": "Some of these results are doubtful; see the notes after them.", "structure": {"cell": {"a": 6.423, "b": 11.211, "c": 6.443, "beta": 109.05}, "sites": [["Cu", "4a", 0, 0.0848, 0], ["Cu", "4a", 0.0043, 0.2521, 0.4993], ["Ge", "4a", 0.02, 0.4126, 0.0186], ["S", "4a", 0.3796, 0.0824, 0.1328], ["S", "4a", 0.3807, 0.2471, 0.6259], ["S", "4a", 0.384, 0.4155, 0.1243]], "relaxed_in": "r²SCAN", "starting_structure": "a calculated one from the Materials Project"}, "values": {"host_band_gap_eV": 1.19, "stable_charges": [0, -1, -2], "further_charges_may_be_stable": true, "transition_levels": [{"charges": "0/-1", "above_valence_band_eV": 0.23, "below_conduction_band_eV": 0.96, "kind": "probably a shallow acceptor"}, {"charges": "-1/-2", "above_valence_band_eV": 0.57, "below_conduction_band_eV": 0.62}], "formation_energy_with_fermi_level_at_valence_band_top_eV": {"0": 1.82, "-1": 2.06, "-2": 2.63, "-3": 4.25}, "formation_energy_with_fermi_level_in_mid_gap_eV": 1.44, "growth_for_these_energies": {"favours_the_defect": "most", "chemical_potentials_from_elements_at_0_K_eV": {"Cu": -0.35, "Ge": 0.0}, "in_equilibrium_with": ["the phases into which the crystal would decompose, in its place", "solid Cu₅Ge₂S₇ (structure by analogy)"]}, "unpaired_electrons": {"0": 1, "-1": 2, "-2": 1}}, "ground_state": {"method": "r²SCAN", "program": "our DFT code", "energy_above_hull_meV_per_atom": 9, "magnetic_order": "none"}, "notes_on_the_results": {"notes": ["Aligned by the mean electrostatic potential, HSE06's valence-band top lies 0.62 eV below r²SCAN's, and its conduction-band bottom 0.12 eV above r²SCAN's, whose gap is 0.45 eV with the supercell's settings. Unless it is said below, a deep level stays put while those edges move, so its depth changes by that edge's shift.", "At a charge of 0 and −1 the hole has a wide orbital made of the band's own states, so that hole's energy is counted from the valence-band top, and moves with it from r²SCAN to HSE06. It isn't clear whether one of its orbitals shifts with a band edge from r²SCAN to HSE06, which leaves its donor level (between 0.86 and 1.19 eV below the conduction-band bottom) unsettled.", "At a charge of −2, with one unpaired electron and 33% of the atoms' spin on one Cu and two S, it has 4 S at 2.23 to 2.32 Å, where Ge had 4 S at 2.21 to 2.35 Å. At a charge of −1, with two unpaired electrons and 50% of the atoms' spin on four Cu and two S, it has 4 S at 2.23 to 2.32 Å, where Ge had 4 S at 2.21 to 2.35 Å. At a charge of 0, with one unpaired electron and 50% of the atoms' spin on two Cu and two S, it has 4 S at 2.23 to 2.32 Å, where Ge had 4 S at 2.21 to 2.35 Å.", "These energies put the crystal 9 meV per atom above its competing phases of other formulas, which is within the functional's error, so it is taken as level with them, which narrows the chemical potentials' range or fixes them.", "The following capture's numbers are only for information, and aren't settled, since a carrier has a wide orbital, which so small a cell confines. At a charge of −1 the defect can capture an electron from the conduction-band bottom, which frees 0.62 eV. The atoms then move, by 1.1 amu^½ Å in mass-weighted distance, and give 0.06 eV to phonons, so the emission peaks at 0.56 eV. Of that relaxation, 0.03 eV is the correction for the cell's size, mostly for the ions' polarisation beyond it. The motion and its forces are only those within the cell. They relax too little within the cell for the phonons' energy to be told from noise, but by a classical estimate the band is 0.13 eV wide at half its height at 300 K. As it came, that energy is 29 meV, for a Huang–Rhys factor of 2.0, which is only for information. The two states' parabolas cross 1.4 eV up, which is the classical barrier to capture without light. Any error in HSE06's gap passes into these energies.", "The closed shell at a charge of −3 didn't come out stable, but may be, since in r²SCAN the size correction and the valence-band top's move to HSE06's come to over two thirds of its level's height.", "These numbers aren't settled, and are only for information. With the Fermi level at the valence-band top, the formation energy came out at 2.63 eV at a charge of +1.", "The level (0/−1) is probably shallow, since nearly all of its depth is the correction for the cell's size. The size correction reaches 1.6 eV, so the energy at a charge of −3 is less sure. Each charge's spin was chosen in PBEsol, at a k-point that splits degenerate levels, so a higher one may be the true one. Only the nearest neighbours are listed, so longer bonds may be left out."]}, "run_times": {"this_property": ["Our DFT code, r²SCAN single point (12 atoms, 36 k-points): 11 s on 4 vCPUs (AMD EPYC).", "Our DFT code, HSE06 single point with band energies (12 atoms, 80 k-points, bands at 3 k-points): 2.4 min on 16 vCPUs (AMD EPYC).", "Our DFT code, r²SCAN single point with band energies (12 atoms, 100 k-points, bands at 4 k-points): 19 s on 4 vCPUs (AMD EPYC).", "Our DFT code, r²SCAN DFPT permittivity and Born charges with their ground state (12 atoms, 36 k-points): 2.9 min on 16 vCPUs (AMD EPYC).", "Our DFT code, r²SCAN DFPT Γ-point phonons with their ground state (12 atoms, 36 k-points): 16 min on 16 vCPUs (AMD EPYC).", "pydefect, finite-size charge corrections, 17 runs: 2 to 4 s each on 4 vCPUs (AMD EPYC), summing to 51 s.", "Its runs, timed or not, include those on the perfect crystal, and any on an element, but not those behind its hull of competing phases."]}}